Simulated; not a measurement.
{"formula": "AmTiSi3O9", "space_group": "P-6c2", "property": "electric field gradients and quadrupole couplings", "method": {"name": "r²SCAN+U (U = 1.4 eV on Ti)", "program": "dft", "known_error": "In our tests on 74 crystals, none a known magnet or with a U, 83 quadrupole couplings lay typically 10% from the measured ones, but small ones can be far off, and in four salts with nearly degenerate d orbitals Fe's Mössbauer splittings were mostly 1.6 to 3 times too large."}, "notes": ["The gradients are for atoms at rest. Vzz is the tensor's principal value of largest size. A coupling is the size of eQVzz/h, for the isotope's tabulated quadrupole moment Q (Stone, IAEA, INDC(NDS)-0833, 2021). A site's number counts its element's sites in the structure's order.", "Spin–orbit coupling is left out, which can move the gradients at and beside Am. In our tests it moved some heavy elements' by next to nothing, and Bi's in Bi₂Se₃ by over half.", "The gradients are those of the magnetic state, whose order, uneven filling of the orbitals or slight distortion can give a site a gradient or an asymmetry that the structure's symmetry forbids. Where it makes a site's atoms differ, the largest is given. An NQR line leaves out the hyperfine field of that order, which would split it.", "The remaining notes are on the crystal's structure and ground state.", "Nearly all the compounds of Am from which the hull is built are copies of like elements' compounds, so a missing competing phase is likelier than usual.", "A partly filled 5f shell has several states in r²SCAN, and a calculation can end in one that is up to 0.1 eV per atom above the lowest, with another gap and another ranking of the magnetic orders. In our tests against measurement, r²SCAN bound trivalent americium too weakly, by about 0.8 eV for each Am atom, and tetravalent by 0.4. So it can make americium divalent where it really isn't.", "The ground state's moments on americium are the spins alone, without the orbital moments that spin–orbit coupling brings. In trivalent americium, the usual kind, the orbital moment cancels the spin, so americium may really have no moment.", "r²SCAN puts the filled 5f levels of americium too high and the empty ones too low, which can close a gap, and then makes its magnetic order unreliable.", "r²SCAN+U can choose the wrong magnetic order, or give one to a crystal that really has none."], "caution": "Some of these results are doubtful; see the notes after them.", "values": {"sites": {"Am": {"Vzz_1e21_V_per_m2": null}, "Ti": {"Vzz_1e21_V_per_m2": -1.99, "asymmetry": 0.0, "Vzz_axis": "along c", "isotope": "49Ti", "quadrupole_coupling_size_MHz": 11.9, "highest_NQR_line_MHz": 2.55}, "Si": {"Vzz_1e21_V_per_m2": 2.55, "asymmetry": 0.67}, "O1": {"Vzz_1e21_V_per_m2": 7.86, "asymmetry": 0.34, "isotope": "17O", "quadrupole_coupling_size_MHz": 4.87, "highest_NQR_line_MHz": 1.43}, "O2": {"Vzz_1e21_V_per_m2": 4.77, "asymmetry": 0.69, "isotope": "17O", "quadrupole_coupling_size_MHz": 2.95, "highest_NQR_line_MHz": 0.822}}}, "structure": {"cell": {"a": 6.492, "c": 9.857}, "sites": [["Am", "2a", 0, 0, 0], ["Ti", "2c", "1/3", "2/3", 0], ["Si", "6k", 0.4343, 0.0439, 0.25], ["O", "6k", 0.4114, 0.2834, 0.25], ["O", "12l", 0.0958, 0.4016, 0.1124]], "relaxed_in": "r²SCAN+U (U = 1.4 eV on Ti)", "starting_structure": "a guess, made by putting other elements into another crystal's structure, with its cell estimated from like compounds, by learned potentials and a fit to DFT's volumes"}, "ground_state": {"method": "r²SCAN+U", "program": "dft", "energy_above_hull_meV_per_atom": 39, "magnetic_order": "ferromagnetic", "kind_of_order_is_decided_in_this_method": false}, "notes_on_the_results": {"notes": ["In 10²¹ V/m², Vzz comes out as +37.2 (asymmetry 0.00) at Am. That isn't given as a value, since the f shell may be partly filled, and this calculation can't be relied on for which of its orbitals are filled.", "At Si, O1 and O2, a coarser mesh of k-points may change the gradient by up to a quarter, or by 0.04 × 10²¹ V/m² where it is small.", "The remaining notes are on the crystal's structure and ground state.", "The magnetic order is undecided, since the lowest states are too close to rank with confidence.", "The electrons with a U may settle in several states, and this is the lowest that a search found in this cell.", "The crystal comes out as a metal with its U, which suits insulators: a U favours moments, and an order of charges or orbitals that would open a gap can be missed.", "Spin–orbit coupling takes the ground state's density of states at the Fermi level from 0.32 to 0.46 per eV per atom."]}, "run_times": {"this_property": ["r²SCAN+U single point with electric field gradients, 2 runs (28 atoms, spin-polarised): 1.9 min (245 k-points) and 2.6 min (384 k-points) on 16 vCPUs (Intel Xeon)."]}}